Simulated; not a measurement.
{"material": "HfO2 with Si on 6.25% of the cation sites, with the dopants filling adjacent cation planes in turn, normal to the polar phase's c axis, stress-free", "series": ["HfO2 with 2 Si on cation sites, in a cell of 32 formula units, stress-free: the dopants' arrangement changes", "HfO2 with 2 X on cation sites, in a cell of 32 formula units, with the dopants filling adjacent cation planes in turn, normal to the polar phase's c axis, stress-free: the element X changes", "HfO2 with n Si on cation sites, in a cell of 32 formula units, with the dopants filling adjacent cation planes in turn, normal to the polar phase's c axis, stress-free: the number n changes"], "method": "Plane-wave PAW DFT in our DFT code, with static nuclei, in a neutral periodic cell of 32 formula units, Hf30Si2O64. Structures were searched with the learned potential PET-MAD, which also proposed the steps, and relaxed on r²SCAN+rVV10's forces at the k-point (¼, ¼, ¼). Values in r²SCAN, PBEsol and LDA are each relaxed again in that functional, on its own lattice, and HSE06's are single points on the r²SCAN+rVV10 structures. Energies, gaps and charges are taken on four k-points that include Γ, after a search for lower electronic states, which also tries spin in the main method, and in the others if the gap is narrow. A gap is between the last filled and the first empty level there, a defect's included. The smooth cutoff is centred at 570 eV, or 510 eV in HSE06. The cell's edges are free and its angles held, but for the monoclinic phase's own. The polar phase's long axis is a, its polar and spacer layers alternate along b, and its polar axis is c. Space groups are those of the pure oxides. Each phase was tested for a plateau by relaxing its atoms further, towards 0.001 eV/Å, and then its cell if they moved, and any fall of over 0.5 meV per formula unit was kept. Coordinations are Hoppe's effective ones, with their weighted bond lengths. The search for the tetragonal phase leans against forms in which Hf and Zr lose their eighth bond, and of two searches for a sevenfold phase, one that keeps it whole is preferred to one that half collapses. Two cells' levels are lined up by the mean electrostatic potential at their O atoms. There is no vibrational, surface or interface energy.", "known_errors": ["The checks against measurements give mean differences, for r²SCAN+rVV10 unless another method is named. Our marks were set beforehand. A value's is in brackets, and changes between compositions or stresses have to be within 50% of their size, with 80% going the right way.", "The polar phase's lattice constants, against measured ones of HfO2 with Ce, Y or Zr and of ZrO2: 0.6% off on 16 values (mark 1%). This met our marks.", "The HSE06 gap, against a film of Hf0.5Zr0.5O2: 6% too high on 1 value (mark 10%). This met our marks.", "The tetragonal phase's energy over the monoclinic's at 0 K, against the heats of that change in hot HfO2 and ZrO2: 28% too high on 2 values (mark 30%); the change is 98% off. This missed our marks.", "Whether the dopants with which one lab found a high remanent polarisation (Y, La, Sr, Ba, Nd, Sm and Er) favour polar over monoclinic HfO2, at 6.25%, more than those with a low one (Al, Ga, In, Mg, Co and Ni): 42 of 42 pairs go the right way. This met our marks. The order within either group wasn't tested.", "Which way HfO2's phases move with more Y, Sr, Ba, Mg or Ce, against experiment: 5 of 6 go the right way. This met our marks. The wrong one is Mg's.", "Other dopants weren't checked, nor the effects of vacancies or strain.", "VASP's r²SCAN+rVV10 differs by 6% on 23 energies (of 36 meV per formula unit on average).", "In undoped crystals, on 33 energies (of 47 meV per formula unit on average), the differences from the RPA are 6% for r²SCAN+rVV10, 33% for r²SCAN, 13% for PBEsol, 35% for LDA and 50% for HSE06.", "A doped cell's stress-free phases are searched twice, the second time harder. So a lower form may remain.", "Another quasi-random arrangement of the dopants changed 84 energies between phases by 24% on average, and 28 meV per formula unit at most."], "doubts": ["Some of these results are doubtful; see the notes after them."], "energy_over_the_polar_phase_meV_per_formula_unit": {"monoclinic (P2₁/c)": {"methods_agree_on_the_sign": "yes"}, "antipolar orthorhombic (Pbca)": {"methods_agree_on_the_sign": "yes"}, "tetragonal (P4₂/nmc)": {"methods_agree_on_the_sign": "yes"}, "non-polar orthorhombic (Pbcn)": {"methods_agree_on_the_sign": "no among these, but there is no value in LDA"}}, "lowest_of_these": {"r²SCAN+rVV10": "monoclinic", "r²SCAN": "monoclinic", "PBEsol": "monoclinic", "LDA": "monoclinic", "HSE06": "monoclinic"}, "changes": {"from": "HfO2 with Si on 6.25% of the cation sites, stress-free", "the polar phase's own energy, in meV per formula unit": {"r²SCAN+rVV10": -11.5, "r²SCAN": -13.2, "PBEsol": -8.6, "LDA": -7.0, "methods_agree_on_the_sign": "yes"}, "the monoclinic (P2₁/c) phase's energy over the polar phase's, in meV per formula unit": {"methods_agree_on_the_sign": "too close to tell"}, "the antipolar orthorhombic (Pbca) phase's energy over the polar phase's, in meV per formula unit": {"PBEsol": 0.2, "HSE06": -4.0, "methods_agree_on_the_sign": "no"}, "the tetragonal (P4₂/nmc) phase's energy over the polar phase's, in meV per formula unit": {"r²SCAN": -0.3, "HSE06": 0.3, "methods_agree_on_the_sign": "too close to tell", "note": "In the other case the tetragonal cell has lost many of its eighth bonds."}, "the non-polar orthorhombic (Pbcn) phase's energy over the polar phase's, in meV per formula unit": {"methods_agree_on_the_sign": "yes among these, but there is no value in LDA", "note": "The other case's record lists a doubt on this."}, "the polar phase's gap, in eV": {"r²SCAN+rVV10": -0.02, "r²SCAN": -0.03, "PBEsol": -0.01, "LDA": -0.01, "HSE06": -0.03, "methods_agree_on_the_sign": "too close to tell"}, "the polar phase's last filled and first empty levels, in eV": {"HSE06": [0.06, 0.03]}}, "phases": {"polar orthorhombic (Pca2₁)": {"search": "PET-MAD relaxed 67 starts, of which 65 kept this phase, and r²SCAN+rVV10 refined 4.", "r²SCAN+rVV10": {"a_b_c_A": [5.259, 5.003, 5.03], "volume_per_cation_site_A3": 33.09, "by_element": {"Si": {"coordination": 5.0, "bond_A": 1.739, "bader_charge_e": 3.31}, "Hf": {"coordination": 6.5, "bond_A": 2.12, "bader_charge_e": 2.73}, "O": {"coordination": 3.1, "bond_A": 2.076, "bader_charge_e": -1.38}}, "mean_anion_shifts_from_fluorite_A": {"tetragonal_along_a": 0.378, "polar_along_c": 0.242, "antipolar_along_c": 0.249}, "rms_shift_from_the_pure_phase_A": 0.2}, "r²SCAN": {"a_b_c_A": [5.282, 5.015, 5.045]}, "PBEsol": {"a_b_c_A": [5.256, 5.004, 5.029]}, "LDA": {"a_b_c_A": [5.202, 4.963, 4.985]}, "gap_eV": {"r²SCAN+rVV10": 4.89, "r²SCAN": 4.91, "PBEsol": 4.32, "LDA": 4.28, "HSE06": 6.06}}, "monoclinic (P2₁/c)": {"search": "PET-MAD relaxed 67 starts, of which 67 kept this phase, and r²SCAN+rVV10 refined 5.", "r²SCAN+rVV10": {"a_b_c_A": [5.322, 5.077, 5.104], "angles_deg": [90.0, 90.0, 99.2], "volume_per_cation_site_A3": 34.04, "by_element": {"Si": {"bond_A": 1.777, "bader_charge_e": 3.29}, "Hf": {"coordination": 6.5, "bond_A": 2.112, "bader_charge_e": 2.72}, "O": {"coordination": 3.1, "bond_A": 2.077, "bader_charge_e": -1.38}}}, "r²SCAN": {"a_b_c_A": [5.342, 5.095, 5.115], "angles_deg": [90.0, 90.0, 99.3]}, "PBEsol": {"a_b_c_A": [5.296, 5.069, 5.115], "angles_deg": [90.0, 90.0, 99.2]}, "LDA": {"a_b_c_A": [5.237, 5.021, 5.079], "angles_deg": [90.0, 90.0, 99.2]}, "gap_eV": {"r²SCAN+rVV10": 4.63, "r²SCAN": 4.68, "PBEsol": 3.89, "LDA": 3.8, "HSE06": 5.76}, "last_filled_and_first_empty_levels'_shifts_from_the_polar_phase_eV": {"HSE06": [0.04, -0.26]}}, "antipolar orthorhombic (Pbca)": {"search": "PET-MAD relaxed 75 starts, of which 74 kept this phase, and r²SCAN+rVV10 refined 7.", "r²SCAN+rVV10": {"a_b_c_A": [5.233, 4.985, 5.043], "volume_per_cation_site_A3": 32.89, "by_element": {"Si": {"coordination": 4.4, "bader_charge_e": 3.3}, "Hf": {"coordination": 6.7, "bond_A": 2.128, "bader_charge_e": 2.73}, "O": {"coordination": 3.2, "bond_A": 2.08, "bader_charge_e": -1.38}}}, "r²SCAN": {"a_b_c_A": [5.246, 5.003, 5.06]}, "PBEsol": {"a_b_c_A": [5.232, 4.986, 5.042]}, "LDA": {"a_b_c_A": [5.187, 4.94, 4.995]}, "gap_eV": {"r²SCAN+rVV10": 4.66, "r²SCAN": 4.68, "PBEsol": 4.09, "LDA": 4.05, "HSE06": 5.82}, "last_filled_and_first_empty_levels'_shifts_from_the_polar_phase_eV": {"HSE06": [0.01, -0.23]}}, "tetragonal (P4₂/nmc)": {"search": "PET-MAD relaxed 83 starts, of which 83 kept this phase, and r²SCAN+rVV10 refined 4.", "r²SCAN+rVV10": {"a_b_c_A": [5.191, 5.02, 5.045], "volume_per_cation_site_A3": 32.87, "by_element": {"Si": {"coordination": 4.0, "bond_A": 1.663, "bader_charge_e": 3.31}, "Hf": {"coordination": 6.5, "bond_A": 2.127, "bader_charge_e": 2.74}, "O": {"coordination": 3.0, "bond_A": 2.066, "bader_charge_e": -1.39}}, "rms_shift_from_the_pure_phase_A": 0.28, "share_of_Hf_and_Zr_with_eight_bonds_of_those_that_vacancies_allow": 0.6}, "r²SCAN": {"a_b_c_A": [5.214, 5.031, 5.057]}, "PBEsol": {"a_b_c_A": [5.187, 5.02, 5.046]}, "LDA": {"a_b_c_A": [5.127, 4.981, 5.003]}, "gap_eV": {"r²SCAN+rVV10": 4.94, "r²SCAN": 4.97, "PBEsol": 4.36, "LDA": 4.32, "HSE06": 6.12}, "last_filled_and_first_empty_levels'_shifts_from_the_polar_phase_eV": {"HSE06": [-0.09, -0.02]}}, "non-polar orthorhombic (Pbcn)": {"search": "PET-MAD relaxed 51 starts, of which 51 kept this phase, and r²SCAN+rVV10 refined 2.", "r²SCAN+rVV10": {"a_b_c_A": [5.654, 4.88, 5.134], "volume_per_cation_site_A3": 35.41, "by_element": {"Si": {"coordination": 5.2, "bond_A": 1.788, "bader_charge_e": 3.31}, "Hf": {"coordination": 5.8, "bond_A": 2.078, "bader_charge_e": 2.74}, "O": {"coordination": 2.8, "bond_A": 2.045, "bader_charge_e": -1.39}}}, "r²SCAN": {"a_b_c_A": [5.694, 4.876, 5.156]}, "PBEsol": {"a_b_c_A": [5.659, 4.881, 5.134]}, "gap_eV": {"r²SCAN+rVV10": 4.89, "r²SCAN": 4.82, "PBEsol": 4.28, "HSE06": 6.04}, "last_filled_and_first_empty_levels'_shifts_from_the_polar_phase_eV": {"HSE06": [-0.1, -0.11]}}}, "r²SCAN+rVV10_structure_of_the_polar_phase": {"cell_A": [[10.519, 0.0, 0.0], [0.0, 10.006, 0.0], [0.0, 0.0, 10.06]], "fractional_positions": {"Si": "0.0440 0.0078 0.0169; 0.8125 0.8130 0.9822", "Hf": "0.0130 0.0083 0.4930; 0.9852 0.2322 0.2389; 0.9735 0.2403 0.7484; 0.0146 0.5058 0.0073; 0.0091 0.5023 0.5040; 0.9855 0.7352 0.2488; 0.9830 0.7494 0.7503; 0.2390 0.0014 0.2508; 0.2239 0.0094 0.7535; 0.2667 0.2462 0.0042; 0.2641 0.2393 0.5002; 0.2340 0.5040 0.2534; 0.2278 0.5063 0.7482; 0.2602 0.7409 0.0018; 0.2636 0.7385 0.5011; 0.5146 0.0000 0.0049; 0.5112 0.0055 0.5002; 0.4886 0.2381 0.2525; 0.4787 0.2407 0.7505; 0.5133 0.5101 0.0008; 0.5167 0.5049 0.5015; 0.4855 0.7307 0.2475; 0.4773 0.7391 0.7494; 0.7339 0.9930 0.2509; 0.7280 0.0130 0.7412; 0.7616 0.2416 0.9996; 0.7657 0.2429 0.4917; 0.7329 0.5095 0.2433; 0.7288 0.5117 0.7590; 0.7634 0.7388 0.5039", "O": "0.1428 0.1245 0.1164; 0.1164 0.1413 0.3706; 0.1300 0.1462 0.6271; 0.0826 0.1232 0.8833; 0.0787 0.3936 0.1678; 0.1803 0.4078 0.4315; 0.0645 0.4072 0.6771; 0.1762 0.4024 0.9228; 0.1356 0.6405 0.1291; 0.1114 0.6386 0.3765; 0.1295 0.6457 0.6271; 0.1010 0.6449 0.8798; 0.0644 0.9056 0.1632; 0.1762 0.9018 0.4214; 0.0641 0.9088 0.6684; 0.1759 0.9146 0.9402; 0.3926 0.1035 0.1260; 0.3642 0.1008 0.3762; 0.3795 0.1029 0.6264; 0.3492 0.1101 0.8760; 0.3195 0.3349 0.1835; 0.4322 0.3359 0.4297; 0.3151 0.3414 0.6765; 0.4282 0.3412 0.9277; 0.3775 0.5991 0.1251; 0.3651 0.6013 0.3756; 0.3808 0.6037 0.6245; 0.3495 0.6082 0.8754; 0.3188 0.8361 0.1786; 0.4292 0.8368 0.4313; 0.3074 0.8407 0.6819; 0.4287 0.8395 0.9287; 0.6474 0.1288 0.1243; 0.6161 0.1352 0.3721; 0.6297 0.1468 0.6208; 0.5980 0.1318 0.8755; 0.5739 0.3945 0.1706; 0.6773 0.4047 0.4193; 0.5680 0.4073 0.6781; 0.6772 0.4050 0.9261; 0.6241 0.6349 0.1278; 0.6156 0.6416 0.3764; 0.6337 0.6424 0.6238; 0.5923 0.6267 0.8627; 0.5670 0.9022 0.1817; 0.6791 0.9037 0.4268; 0.5627 0.9071 0.6780; 0.6928 0.8994 0.9264; 0.9131 0.0998 0.0919; 0.8652 0.1038 0.3588; 0.8806 0.1059 0.6126; 0.8347 0.1358 0.8514; 0.8227 0.3330 0.1746; 0.9332 0.3376 0.4188; 0.8152 0.3497 0.6618; 0.9179 0.3664 0.9105; 0.8942 0.5883 0.1418; 0.8617 0.6051 0.3840; 0.8841 0.6078 0.6405; 0.8416 0.6724 0.8977; 0.8183 0.8320 0.1456; 0.9227 0.8474 0.4106; 0.8190 0.8481 0.6721; 0.9435 0.8923 0.9298"}}, "notes_on_the_results": {"doubts": ["The cell that is listed as tetragonal is so only on average. It has distorted with the cell's own period, and only 60% of the Hf and Zr that could have eight bonds keep them. An undistorted tetragonal phase would lie higher.", "In LDA, the Pbcn phase relaxed to a structure nearer to the polar phase. It ended 0.19 Å rms from the pure polar phase, with 2 atoms over 0.7 Å from its sites, and 11% of the way to the monoclinic phase."]}, "run_times": ["one phase's search with PET-MAD, and its r²SCAN+rVV10 relaxations in our DFT code, 10 runs (96 atoms): 203 to 984 s each on 8 vCPUs (AMD EPYC, Intel Xeon).", "tighter r²SCAN+rVV10 relaxations of the phases in our DFT code, 5 runs (96 atoms): 91 to 223 s each on 8 vCPUs (AMD EPYC, Intel Xeon).", "r²SCAN+rVV10 single points in our DFT code, with a search for lower electronic states and Bader charges (96 atoms): 2,558 s on 8 vCPUs (Intel Xeon).", "the phases, bands and saddle relaxed again in r²SCAN, in our DFT code, with steps from PET-MAD (96 atoms): 2,081 s on 8 vCPUs (AMD EPYC).", "tighter r²SCAN relaxations of the phases in our DFT code (96 atoms): 414 s on 8 vCPUs (Intel Xeon).", "r²SCAN single points in our DFT code, with a search for lower electronic states (96 atoms): 918 s on 8 vCPUs (AMD EPYC).", "the phases, bands and saddle relaxed again in PBEsol, in our DFT code, with steps from PET-MAD (96 atoms): 1,525 s on 8 vCPUs (Intel Xeon).", "tighter PBEsol relaxations of the phases in our DFT code (96 atoms): 297 s on 8 vCPUs (Intel Xeon).", "PBEsol single points in our DFT code, with a search for lower electronic states (96 atoms): 251 s on 8 vCPUs (Intel Xeon).", "the phases, bands and saddle relaxed again in LDA, in our DFT code, with steps from PET-MAD (96 atoms): 3,811 s on 8 vCPUs (Intel Xeon).", "tighter LDA relaxations of the phases in our DFT code (96 atoms): 323 s on 8 vCPUs (Intel Xeon).", "LDA single points in our DFT code, with a search for lower electronic states (96 atoms): 214 s on 8 vCPUs (AMD EPYC).", "HSE06 single points in our DFT code, with a search for lower electronic states (96 atoms): 3,835 s on 16 vCPUs (Intel Xeon).", "r²SCAN+rVV10 single points in our DFT code, with a search for lower electronic states (96 atoms): 280 s on 8 vCPUs (AMD EPYC).", "HSE06 single points in our DFT code, with a search for lower electronic states (96 atoms): 82 s on one H100."]}